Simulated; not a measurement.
{"formula": "ZnAl10O16", "space_group": "R3m", "property": "Seebeck coefficient against doping and temperature", "of": {"carriers": "holes"}, "method": {"name": "Boltzmann equation at a constant relaxation time, on r²SCAN's bands with spin–orbit coupling", "program": "The DFT code and BoltzTraP2 26.3.1", "known_error": "In our only tests with gaps over 1 eV in r²SCAN, on three oxides and TiCoSb, whose gaps reach 2.2 eV, it fell short of all 14 measured coefficients, typically by a third. Our checks add no k-points between the lines that a note describes, so a value can occasionally be off by several times what they show, above all where many bands cross near an edge, as in a supercell."}, "notes": ["But for a few atoms, the crystal's cell is nearly 2 copies of a smaller one. The smaller cell's bands and phonon branches are folded into this one's zone, so a gap may be direct, or a state or mode lie at Γ, only by that folding.", "Each mass is that of one parabolic band with as many holes and the same conductivity or Seebeck coefficient.", "The values without an axis are for grains of all orientations side by side.", "While one sign of carrier conducts, the coefficient depends on how the relaxation time changes with energy, and not on its length. The second set of values has scattering in proportion to the density of states, which in doped crystals missed measurements by more, nearly always falling short, and sometimes had the wrong sign.", "Doping only moves the Fermi level in the static crystal's bands, which is crude at 10²¹ per cm³. Phonon drag and polarons are left out, and whether the crystal can be so doped or so heated isn't calculated.", "The remaining notes are on the crystal's structure and ground state.", "The gap in r²SCAN is typically 20 to 30% too narrow, by our tests."], "caution": "Some of these results are doubtful; see the notes after them.", "structure": {"cell": {"a": 5.656, "c": 27.116}, "sites": [["Zn", "3a", 0, 0, 0.0002], ["Al", "3a", 0, 0, 0.1185], ["Al", "3a", 0, 0, 0.3118], ["Al", "3a", 0, 0, 0.5001], ["Al", "3a", 0, 0, 0.6213], ["Al", "9b", 0.1615, 0.8385, 0.8895], ["Al", "9b", 0.1686, 0.8314, 0.3968], ["O", "3a", 0, 0, 0.1874], ["O", "3a", 0, 0, 0.4344], ["O", "3a", 0, 0, 0.6878], ["O", "3a", 0, 0, 0.9273], ["O", "9b", 0.1542, 0.8458, 0.2676], ["O", "9b", 0.165, 0.835, 0.7629], ["O", "9b", 0.166, 0.834, 0.5237], ["O", "9b", 0.1875, 0.8125, 0.0217]], "relaxed_in": "r²SCAN", "starting_structure": "a calculated one from the Materials Project"}, "values": {"net_doping_per_cm3": [1e+18, 1e+19, 1e+20, 1e+21], "seebeck_coefficient_microvolt_per_K": {"300 K": [767, 568, 370, 170], "600 K": [814, 615, 417, 218], "900 K": [858, 659, 461, 264]}, "seebeck_coefficient_with_scattering_by_density_of_states_microvolt_per_K": {"300 K": [749, 551, 354, 172], "600 K": [837, 638, 440, 246], "900 K": [870, 672, 474, 276]}, "seebeck_coefficient_by_axis_microvolt_per_K": {"a": {"300 K": [770, 571, 373, 172], "600 K": [820, 621, 423, 224], "900 K": [862, 664, 465, 269]}, "c": {"300 K": [758, 559, 361, 160], "600 K": [793, 595, 396, 194], "900 K": [839, 641, 443, 246]}}, "conductivity_over_relaxation_time_1e18_per_ohm_m_s": {"300 K": [0.0038, 0.038, 0.37, 3.3], "600 K": [0.0023, 0.023, 0.23, 2.2], "900 K": [0.0019, 0.019, 0.19, 1.8]}, "conductivity_over_relaxation_time_by_axis_1e18_per_ohm_m_s": {"a": {"300 K": [0.0043, 0.043, 0.42, 3.8], "600 K": [0.0027, 0.027, 0.27, 2.5], "900 K": [0.0023, 0.023, 0.23, 2.2]}, "c": {"300 K": [0.0028, 0.028, 0.28, 2.4], "600 K": [0.0016, 0.015, 0.15, 1.4], "900 K": [0.0011, 0.011, 0.11, 1.0]}}, "fermi_level_below_the_valence_band_top_eV": {"300 K": [-0.18, -0.12, -0.06, 0.0], "600 K": [-0.41, -0.29, -0.17, -0.05], "900 K": [-0.65, -0.47, -0.29, -0.11]}, "conductivity_mass_in_electron_masses": {"300 K": [7.4, 7.4, 7.5, 8.5], "600 K": [12, 12, 12, 13], "900 K": [15, 15, 15, 16]}, "seebeck_mass_in_electron_masses": {"300 K": [8.3, 8.3, 8.2, 7.3], "600 K": [6.0, 6.0, 5.9, 5.6], "900 K": [5.6, 5.6, 5.6, 5.5]}, "highest_power_factor_over_relaxation_time_1e10_W_per_m_K2_s": {"300 K": 9.7, "600 K": 10, "900 K": 13}, "doping_at_that_power_factor_per_cm3": {"300 K": 7e+20, "600 K": 1e+21, "900 K": 1e+21}, "seebeck_coefficient_at_that_power_factor_microvolt_per_K": {"300 K": 197, "600 K": 218, "900 K": 264}, "gap_of_these_bands_eV": 5.32}, "ground_state": {"method": "r²SCAN", "program": "dft", "energy_above_hull_meV_per_atom": 29, "magnetic_order": "none"}, "notes_on_the_results": {"notes": ["The holes are so heavy that they may hop rather than move in bands, which the calculation assumes.", "The bands have a gap of 5.32 eV, against a gap of 5.32 eV without spin–orbit coupling.", "Within 0.3 eV of their top, the valence bands have maxima at the zone-boundary point k = (0, 0.5, 1) (3 valleys), at Γ (one valley, 0.05 eV lower) and at Γ (one valley, shared by 2 bands, 0.18 eV lower). Here k is in the reciprocal axes of the conventional cell. Valleys with a barrier of under 15 meV between them count as one. Where two bands cross, the interpolation can make the crossing look like a valley.", "The sums count the calculated bands' states within 1.2 eV of the band edges, with BoltzTraP2's limit on the Fermi function's argument (fd._FD_XMAX) set to 60. For the second set, our script finds the mean squared velocity at each energy in bins of 0.005 meV, on up to eight randomly shifted k-meshes.", "BoltzTraP2 interpolated the bands from 214 k-points that symmetry leaves distinct, and misses further points near the edges by about 1 meV. The crystal's lattice planes lie up to 9.0 Å apart, so each k-point near a band edge was put on a line of 16 across the zone, at right angles to those planes. As a check, the sums were repeated with lines of half as many, and with a Fourier series that is smoother from one line to the next, each time with other random shifts. That changes the given tables of Seebeck coefficients and conductivities by 2% or less, with a coefficient's size taken as at least 86 μV/K and at most 500.", "The highest power factor is sought among the dopings of 10¹⁷ to 10²¹ per cm³ that give the coefficient the carriers' own sign, and leave the Fermi level within 0.5 eV of the gap. At 600 and 900 K it is still rising at one of those limits."]}, "run_times": {"this_property": ["r²SCAN+SOC single point with band energies, 4 runs (27 atoms, 32 k-points): from 22 s (bands at 16 k-points) to 2.3 min (bands at 158 k-points) on 16 vCPUs, summing to 3.8 min.", "BoltzTraP2, band interpolation and Boltzmann transport, 3 runs (27 atoms, 20 bands): from 20 s to 33 s (both of those: 214 irreducible k-points) on 4 vCPUs (AMD EPYC), summing to 74 s.", "BoltzTraP2, band interpolation and search for valleys (27 atoms, 20 bands, 62 irreducible k-points): 3 s on 4 vCPUs (AMD EPYC).", "Together these used 65 vCPU-minutes."]}}